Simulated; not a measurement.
{"property": "capture of carriers at a defect's level", "host": "SiGe, ordered as zinc blende (the real alloy is random)", "formula": "SiGe", "space_group": "F-43m", "defect": "an interstitial Zn", "symbol": "Zn_i", "level": "(+2/+1)", "series": ["Capture at the levels of Zn_i in SiGe, ordered as zinc blende (the real alloy is random)", "Capture at the (+2/+1) level of Zn_i in SiGe, ordered as zinc blende (the real alloy is random), alone and with a neighbouring defect", "Capture at the (+2/+1) level of interstitials in SiGe, ordered as zinc blende (the real alloy is random)", "Capture at the (+2/+1) level of interstitial Zn, in several hosts"], "method": "Every value is calculated by DFT, and not measured, in our plane-wave PAW DFT code. Each is under its method's name: the screened hybrid HSE06; DD-r²SCAN, which is r²SCAN with a share of 1/ε∞ = 0.081 of unscreened exact exchange; the middle-range hybrid HISS; or plain r²SCAN, whose gap is too narrow. The cell has 216 sites, on r²SCAN's lattice, with a shifted 2×2×2 k-mesh and smooth cutoffs centred on 360 eV (HSE06 and HISS) and 390 eV (DD-r²SCAN and r²SCAN). The defect's runs and the band edges take large frozen cores for Ge. Each charge's start came from a search of many sites, shapes and spins in r²SCAN and HSE06. HSE06 relaxed those starts. To find two states that a downhill path joins, one charge's structure is then given the other charge and relaxed. Each method relaxed both states at those spins, and followed each along the line through the minima, with closed shells kept unpolarised. Lower electronic states were searched for at both minima's structures, and not at the other points. The points take a looser SCF tolerance than the default, which moved a test's energy by under 0.2 meV. Where the carrier leaves its orbital on the defect, the difference of the two curves is extended as a straight line. Levels have Kumagai and Oba's correction (Phys. Rev. B 89, 195205), and count from that method's own band edges. Cross-sections follow Alkauskas, Yan and Van de Walle (Phys. Rev. B 90, 075202), on each method's anharmonic curves. All take HSE06's electron–phonon coupling with the bands within 26 meV of the edge, uncorrected for the cell's charge, and a point charge's Sommerfeld factor at HSE06's harmonic mean mass. That analysis is by our own code. There is no spin–orbit coupling, dispersion term, vibrational entropy or narrowing of the gap by vibrations.", "lab_check": {"result": "This kind missed most of the marks that were set before it was compared with measurements. Only its levels passed. The figures are HSE06's, mostly for Si, Ge and GaN, and no gate oxide or silicon nitride was checked.", "levels": "Passed in HSE06 and DD-r²SCAN, and missed in the other two. 55 of 57 were found, and missed by 0.13 eV on average (10% of the gap), and by up to 0.67. DD-r²SCAN's missed by 0.13, HISS's by 0.18 and r²SCAN's by 0.28. Differences within a host missed by 0.14 eV, which is 90% of their mean size, though those over 0.2 eV had the right sign in 93% of pairs. The only three in oxides (Ga₂O₃ and ZnO) were all about 0.4 eV too shallow (34 to 71% of their depth). HSE06's gaps of GaN and AlN are 8% too narrow, and the other hybrids' 5 to 16% too wide. Oxides' gaps may be further off.", "relaxation_energies": "Missed. 20 were too large by 0.17 eV on average (53% of the measured mean), as an offset and not a factor, and the other hybrids' were larger still. In GaN about 0.07 eV of that comes from how the measured ones are defined. Changes within a host were good to 28%, and those over 0.1 eV had the right sign in 96% of pairs. Ten phonon energies were 37% too low, largely as they leave out the ions beyond the cell.", "light": "Missed. All 16 energies were too low, by 0.45 eV on average (17%; DD-r²SCAN's missed by 12% and HISS's by 11%) and by up to 1.3 in ZnO, though changes over 0.2 eV within a host all had the right sign. Ten widths in GaN were within 11% on average, but their order was unreliable.", "cross_sections": "Missed badly. 30 of 44 got a value. The 16 that release under three times their relaxation energy were off by a median factor of 10, and by up to 10⁵. The other 14 were off by a median factor of about 6,000, and by up to 10¹⁰ or more, nearly all too low, as were all 7 at attractive centres.", "barriers": "Missed. The cross-sections' own had a value for only 11, which missed by 0.02 eV on average, or as much as their size. Of the 16 classical barriers on the curves, 8 were under 0.1 eV, and the rest were 0.12 to 2.3 eV. So a high barrier or a small cross-section here doesn't show that the real capture is slow."}, "known_error": "A random sample, of 69 levels of 25 defects, was repeated in HSE06 in a cell about twice as large, at one k-point. In gaps over 2 eV the levels moved by 0.3% of the gap on average, the relaxation energies by 1.5% of their mean and the barriers by 5% of theirs. In narrower gaps those were 1.3%, 7% and 27%, the last mostly in a few cases. Cross-sections typically moved under twofold, but at worst by over 10⁵ (in Ge). By the later, fuller set of those repeats, about one in nine distances between the minima, and one in seven Huang–Rhys factors, moved by 10% or more. Searching 26 crossings in all coordinates changed their barriers by about 20% of their mean, and lowered 5 by over 0.1 eV. In a small cell, VASP's HSE06 repeated 172 sums of the two relaxation energies to 0.3% of their mean in the wider gaps, and to 0.5% in the narrower. In one more it ended in another electronic state, and was 55% higher. A barrier that rests on an extended curve is rough. Searching 47 defects again, with three times the random moves, found a state that was over 0.1 eV lower at 5 of their 154 stable charges (3%), all in oxides.", "definitions": "Q is the mass-weighted distance along the straight line from the higher charge's minimum (x = 0) to the lower's (x = 1). A charge's relaxation energy is its energy at the other's structure above its own minimum. Its phonon energy is from the cell's curvature along Q about that minimum, and its Huang–Rhys factor counts the phonons in its relaxation. A barrier on the curves is the least classical energy at which the two states meet, with the carrier at its band's edge. Tunnelling or a crossing off the line can make a real activation energy far lower, and a repulsive centre's field adds to it. Marcus's is (released − λ)²/4λ, for the mean relaxation energy λ, where the two are within twofold. A capture is inverted if it releases more than the final charge's relaxation energy. Light's energies are vertical ones, between the level and that band's edge. They're given where they lie in the gap and both charges keep the carrier on the defect, and don't show that it glows. A width is at half height, for a Gaussian. It takes one vibration along the line for all those in the cell, and so is narrower than they would give wherever soft and stiff ones both take part. A cross-section is for direct capture by many phonons alone, into one final structure, and is the coefficient over √(3kT/m), with the density-of-states mass. It leaves out capture through excited or hydrogen-like states, other vibrations, Auger capture and light, so a real one can be far larger. The carrier is taken to be in its band, though many oxides trap holes by themselves. A host's atom between the sites, with an empty site beside it, has sometimes just swung aside by about 1 Å, with its bonds whole. A small v is a vacancy.", "notes_with_values_in_HSE06_unless_they_name_another_method": ["Some of these results are doubtful; see the notes after them."], "band_gap_eV": {"HSE06": 1.09, "DD-r²SCAN": 1.1, "HISS": 1.35, "r²SCAN": 0.77}, "level_above_valence_band_eV": {"HSE06": 0.15, "DD-r²SCAN": 0.08, "HISS": 0.33, "r²SCAN": -0.12}, "distance_between_the_minima_u½Å": {"HSE06": 0.42, "DD-r²SCAN": 0.44, "HISS": 0.4, "r²SCAN": 0.44}, "longest_move_of_an_atom_Å": {"HSE06": 0.01, "DD-r²SCAN": 0.01, "HISS": 0.01, "r²SCAN": 0.01}, "states": [{"charge": 2, "net_spin_μB": 0, "structure_in_HSE06": "One Zn lies between the sites, with 4 Si at 2.51 Å and 6 Ge at 2.83 Å.", "relaxation_energy_eV": {"HSE06": 0.01, "DD-r²SCAN": 0.02, "HISS": 0.01, "r²SCAN": 0.01}, "phonon_energy_meV": {"HSE06": 26, "DD-r²SCAN": 26, "HISS": 27, "r²SCAN": 25}, "Huang_Rhys_factor": {"HSE06": 0.53, "DD-r²SCAN": 0.58, "HISS": 0.51, "r²SCAN": 0.59}}, {"charge": 1, "net_spin_μB": 1, "structure_in_HSE06": "One Zn lies between the sites, with 4 Si at 2.50 Å and 6 Ge at 2.83 Å.", "relaxation_energy_eV": {"HSE06": 0.01, "DD-r²SCAN": 0.01, "HISS": 0.01, "r²SCAN": 0.01}, "phonon_energy_meV": {"HSE06": 25, "DD-r²SCAN": 26, "HISS": 27, "r²SCAN": 25}, "Huang_Rhys_factor": {"HSE06": 0.53, "DD-r²SCAN": 0.58, "HISS": 0.51, "r²SCAN": 0.59}}], "electron_capture": {"reaction": "Zn_i(+2) + e⁻ → Zn_i(+1)", "centre": "attractive", "energy_released_eV": {"HSE06": 0.94, "DD-r²SCAN": 1.01, "HISS": 1.02, "r²SCAN": 0.89}, "barrier_on_the_curves_eV": {"HSE06": "over 2.5", "DD-r²SCAN": "over 2.5", "HISS": "over 2.5", "r²SCAN": "over 2.5"}, "Marcus's_barrier_eV": {"HSE06": "over 2.5", "DD-r²SCAN": "over 2.5", "HISS": "over 2.5", "r²SCAN": "over 2.5"}, "emitted_light_eV": {"HSE06": 0.92, "DD-r²SCAN": 1.0, "HISS": 1.0}, "its_width_at_0_K_eV": {"HSE06": 0.04, "DD-r²SCAN": 0.05, "HISS": 0.05}, "absorbed_light_that_frees_the_carrier_eV": {"HSE06": 0.95, "DD-r²SCAN": 1.03, "HISS": 1.03}, "doubts_on_the_cross_section": "In HSE06 the capture releases over three times its relaxation energy, where one vibration gives far too little, and other routes usually take over. An attractive centre often captures much faster through its hydrogen-like states.", "direct_multiphonon_cross_section_at_300_K_cm²": {"HSE06": "under 1e-24", "DD-r²SCAN": "under 1e-24", "HISS": "under 1e-24", "r²SCAN": "under 1e-24"}, "in_HSE06": {"coupling_eV_per_u½Å": 0.012, "coupling_taken_at": "Zn_i(+1)", "Sommerfeld_factor_at_300_K": 13.0}}, "hole_capture": {"reaction": "Zn_i(+1) + h⁺ → Zn_i(+2)", "centre": "repulsive", "energy_released_eV": {"HSE06": 0.15, "DD-r²SCAN": 0.08, "HISS": 0.33, "r²SCAN": -0.12}, "barrier_on_the_curves_eV": {"HSE06": 0.32, "DD-r²SCAN": 0.07, "HISS": 1.47, "r²SCAN": 0.32}, "Marcus's_barrier_eV": {"HSE06": 0.36, "DD-r²SCAN": 0.08, "HISS": 1.83, "r²SCAN": 0.28}, "emitted_light_eV": {"HSE06": 0.14, "DD-r²SCAN": 0.07, "HISS": 0.32}, "its_width_at_0_K_eV": {"HSE06": 0.04, "DD-r²SCAN": 0.05, "HISS": 0.05}, "absorbed_light_that_frees_the_carrier_eV": {"HSE06": 0.17, "DD-r²SCAN": 0.1, "HISS": 0.35}, "doubts_on_the_cross_section": "In HSE06 the capture releases over three times its relaxation energy, where one vibration gives far too little, and other routes usually take over.", "direct_multiphonon_cross_section_at_300_K_cm²": {"HSE06": 1.3e-20, "DD-r²SCAN": 4.6e-19, "HISS": "under 1e-24", "r²SCAN": 1.1e-21}, "in_HSE06": {"coupling_eV_per_u½Å": 0.0009, "coupling_taken_at": "Zn_i(+2)", "Sommerfeld_factor_at_300_K": 0.082, "coefficient_at_300_K_cm³_per_s": 2.3e-13, "cross_section_cm²": {"150 K": 1.9e-21, "450 K": 4.7e-20}, "its_activation_energy_near_300_K_eV": 0.08}}, "agreement_between_methods": {"the_level_lies": {"in the gap's lower half": "HSE06, DD-r²SCAN and HISS", "outside the gap": "r²SCAN"}, "the_lower_barrier_on_the_curves_is": {"the hole's": "HSE06, DD-r²SCAN, HISS and r²SCAN"}, "the_electron's_capture_is": {"inverted": "HSE06, DD-r²SCAN, HISS and r²SCAN"}, "the_hole's_capture_is": {"inverted": "HSE06, DD-r²SCAN and HISS", "not inverted": "r²SCAN"}, "range_of_λ_among_the_hybrids_as_percent_of_its_mean": 10}, "atoms_in_HSE06": {"orbital_that_takes_the_carrier": "By Löwdin's projections at x = 0.5 and one k-point, which can make like atoms differ, it has 26% on Zn1 (mostly s), and 10% on the half of the atoms that is furthest from the defect.", "bonds_and_near_distances_that_change_most_Å_from_+2_to_+1": ["Si4–Zn1 2.507 → 2.497", "Si3–Zn1 2.507 → 2.498", "Si2–Zn1 2.506 → 2.498", "Si1–Zn1 2.506 → 2.498", "Si5–Ge1 2.406 → 2.400", "Ge3–Si6 2.406 → 2.400"], "columns": "atom | place at x = 0, in Å from the defect's middle | move to x = 1, in Å | moments at x = 0 and 1, in μB", "nearest_atoms": ["Zn1 | 0.00 0.00 0.00 | 0.00 0.00 0.00 | 0.00 0.19", "Si1 | -1.45 1.45 1.45 | 0.01 -0.01 -0.01 | 0.00 0.03", "Si2 | 1.45 1.45 -1.45 | -0.01 -0.01 0.01 | 0.00 0.03", "Si3 | -1.45 -1.45 -1.45 | 0.00 0.01 0.00 | 0.00 0.03", "Si4 | 1.45 -1.45 1.45 | 0.00 0.01 0.00 | 0.00 0.03", "Ge1 | 0.00 2.83 0.00 | 0.00 0.00 0.00 | 0.00 0.02", "Ge2 | 2.83 0.00 0.00 | 0.00 0.00 0.00 | 0.00 0.02", "Ge3 | 0.00 0.00 2.83 | 0.00 0.00 0.00 | 0.00 0.02", "Ge4 | -2.83 0.00 0.00 | 0.00 0.00 0.00 | 0.00 0.02", "Ge5 | 0.00 0.00 -2.83 | 0.00 0.00 0.00 | 0.00 0.02", "Ge6 | 0.00 -2.83 0.00 | 0.00 0.00 0.00 | 0.00 0.02", "Si5 | 1.41 4.17 1.41 | -0.01 0.00 -0.01 | 0.00 0.01", "Si6 | 1.41 1.41 4.18 | -0.01 -0.01 0.00 | 0.00 0.01", "Ge7 | 2.84 2.83 -2.84 | -0.01 -0.01 0.01 | 0.00 0.04", "Ge8 | -2.84 2.84 2.84 | 0.01 -0.01 -0.01 | 0.00 0.04", "Ge9 | -2.84 -2.84 -2.84 | 0.01 0.01 0.01 | 0.00 0.04"]}, "curves_in_HSE06": {"columns": "x | Q in u½Å | the cell's energy in eV above its own minimum, of Zn_i(+2) | of Zn_i(+1). Brackets mark a point that the curve leaves out, as one charge's electrons are changing their state there or before it, and a dash one that wasn't obtained.", "points": ["-13.84 | -5.76 | 2.598 | 2.922", "-10.14 | -4.22 | 1.399 | 1.652", "-6.63 | -2.76 | 0.599 | 0.777", "-3.20 | -1.33 | 0.140 | 0.236", "0.00 | 0.00 | 0.000 | 0.013", "0.50 | 0.21 | 0.003 | 0.003", "1.00 | 0.42 | 0.014 | 0.000", "4.23 | 1.76 | 0.245 | 0.140", "7.67 | 3.19 | 0.809 | 0.601", "11.18 | 4.65 | 1.720 | 1.400", "14.87 | 6.18 | 3.041 | 2.600"]}, "host_crystal": {"primitive_cell_Å": ["2.7734 -2.7734 0.0000", "-2.7734 0.0000 -2.7734", "2.7734 2.7734 0.0000"], "supercell_matrix": [[3, 6, 3], [3, 0, 3], [3, 0, -3]], "nearest_image_Å": 16.6, "means_over_directions_in_HSE06": {"optical_permittivity": 12.37, "static_permittivity": 12.4}, "masses_of_one_band_and_valley_in_HSE06": {"electron": {"density_of_states": 0.33, "harmonic_mean": 0.26}, "hole": {"density_of_states": 0.46, "harmonic_mean": 0.16}}}, "notes_on_the_results": {"notes_with_values_in_HSE06_unless_they_name_another_method": ["In r²SCAN the level lies outside the gap, so one of the two charges would give up its carrier to a band."]}, "run_times": ["HSE06 relaxation and search for lower electronic states in our DFT code (217 atoms): 29 s on one H100.", "HSE06 relaxation and search for lower electronic states in our DFT code, 2 runs (217 atoms): 30 to 37 s each on one H200.", "HSE06 in our DFT code: both charges' relaxations, the points of both curves, and the searches for lower electronic states (217 atoms): 287 s on one H200.", "HSE06 relaxation of the perfect supercell, and band edges in the primitive cell, in our DFT code (216 atoms): 20 s on one H200.", "HSE06 electron–phonon couplings with the band edges in our DFT code (217 atoms): 261 s on one H200.", "DD-r²SCAN in our DFT code: both charges' relaxations, the points of both curves, and the searches for lower electronic states (217 atoms): 417 s on one H200.", "DD-r²SCAN relaxation of the perfect supercell, and band edges in the primitive cell, in our DFT code (216 atoms): 28 s on one H200.", "HISS in our DFT code: both charges' relaxations, the points of both curves, and the searches for lower electronic states (217 atoms): 300 s on one H200.", "HISS relaxation of the perfect supercell, and band edges in the primitive cell, in our DFT code (216 atoms): 24 s on one H200.", "r²SCAN in our DFT code: both charges' relaxations, the points of both curves, and the searches for lower electronic states (217 atoms): 2,730 s on 32 vCPUs (AMD EPYC).", "r²SCAN relaxation of the perfect supercell, and band edges in the primitive cell, in our DFT code (216 atoms): 45 s on 32 vCPUs (AMD EPYC)."]}